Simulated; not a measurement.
{"formula": "RbAgZrSe2S", "space_group": "P2_1/m", "property": "relaxed structure and formation energy", "method": {"name": "r²SCAN+rVV10", "program": "dft"}, "notes": ["A learned potential took the relaxation's first steps, and DFT finished it. No distortion of lower symmetry was looked for, except any that an order of spins or orbitals brings, so the crystal may be unstable against one.", "The hull is built from a list of measured and predicted phases of these elements, in the same method. Most of those were relaxed by a learned potential and then loosely by DFT, which in a few left the potential's cell as it was.", "In our tests the cohesive energies of 22 transition metals missed by 0.4 eV per atom on average, and a compound carries its elements' errors in proportion.", "A label such as Se1 counts that element's sites, in the structure's order.", "Our list of phases has no other structure of this formula, so none was compared.", "r²SCAN+rVV10 puts Cu's and Ag's filled d levels too high, so such a compound's gap is typically 0.6 to 1.1 eV too narrow, and can close."], "caution": "Some of these results are doubtful; see the notes after them.", "structure": {"cell": {"a": 8.442, "b": 3.93, "c": 9.914, "beta": 111.04}, "sites": [["Rb", "2e", 0.2439, 0.25, 0.2256], ["Ag", "2e", 0.4283, 0.25, 0.8937], ["Zr", "2e", 0.8174, 0.25, 0.3487], ["Se", "2e", 0.3931, 0.25, 0.6228], ["Se", "2e", 0.7696, 0.25, 0.069], ["S", "2e", 0.9693, 0.25, 0.6291]], "relaxed_in": "r²SCAN+rVV10", "before_relaxation": {"source": "a calculated one from the Open Quantum Materials Database", "space_group": "P2_1/m", "cell": {"a": 8.613, "b": 3.968, "c": 10.097, "beta": 111.73}, "sites": [["Rb", "2e", 0.2458, 0.25, 0.2277], ["Ag", "2e", 0.425, 0.25, 0.8919], ["Zr", "2e", 0.8193, 0.25, 0.3478], ["Se", "2e", 0.3887, 0.25, 0.6235], ["Se", "2e", 0.7679, 0.25, 0.0695], ["S", "2e", 0.9698, 0.25, 0.6275]]}}, "values": {"formation_energy_eV_per_atom": -1.338, "energy_above_hull_meV_per_atom": 0, "cohesive_energy_eV_per_atom": 4.41, "band_gap_eV": 0.68, "gap_is_direct": false, "least_direct_gap_eV": 0.78, "density_g_per_cm3": 5.13, "volume_Å3_per_atom": 25.59, "magnetic_order": "none", "dimensions_of_bonding": 3, "is_polar": false, "nearest_neighbours_Å": {"Ag–Se": 2.59, "Zr–S": 2.61, "Zr–Se": 2.66, "Rb–S": 3.32}, "neighbours": {"Rb": "2 S at 3.32 Å and 6 Se (4 at 3.49, 1 at 3.68 and 1 at 3.74 Å)", "Ag": "4 Se (1 at 2.59, 2 at 2.69 and 1 at 2.78 Å), 2 Ag at 2.82 Å and 2 Zr at 3.22 Å [AgSe₄ tetrahedron, angles 94 to 118°]", "Zr": "3 S (1 at 2.61 and 2 at 2.62 Å), 3 Se (1 at 2.66 and 2 at 2.73 Å) and 2 Ag at 3.22 Å [ZrS₃Se₃ octahedron, angles 81 to 104°]", "Se1": "1 Ag at 2.59 Å, 2 Zr at 2.73 Å and 3 Rb (2 at 3.49 and 1 at 3.68 Å)", "Se2": "1 Zr at 2.66 Å, 3 Ag (2 at 2.69 and 1 at 2.78 Å) and 3 Rb (2 at 3.49 and 1 at 3.74 Å)", "S": "3 Zr (1 at 2.61 and 2 at 2.62 Å) and 2 Rb at 3.32 Å"}, "shortest_distances_of_other_pairs_Å": {"Rb–Ag": 3.91, "Rb–Rb": 3.93, "Zr–Zr": 3.93}, "lowest_mixture_of_other_formulas": [{"formula": "RbAgZrSe3", "space_group": "P2_1/m", "share_of_atoms": 0.667, "formation_energy_eV_per_atom": -1.273, "structure_is_from": "Alexandria"}, {"formula": "RbAgZrS3", "space_group": "P2_1/m", "share_of_atoms": 0.333, "formation_energy_eV_per_atom": -1.392, "structure_is_from": "Alexandria"}], "energy_above_that_mixture_meV_per_atom": -25}, "notes_on_the_results": {"notes": ["With a gap as narrow as this crystal's, r²SCAN+rVV10 can put the wrong valley lowest, as it does in Ge.", "Through its 4 Se, Ag shares edges with 2 Ag and 2 Zr, and corners with 2 Ag (Ag–Se–Ag 94°) and 1 Zr. Through its 3 Se and 3 S, Zr shares edges with 2 Ag and 4 Zr, and a corner with 1 Ag. That count leaves out Rb.", "The formation energy is relative to bcc Rb, fcc Ag, ω-Zr (lower in r²SCAN+rVV10 than its usual form), trigonal Se and orthorhombic S₈.", "No moments survive from a start with parallel spins.", "The band gap is indirect, from Γ to the zone-boundary point k = (0, 0, 0.5). The least direct gap lies at Γ. Here k is in the reciprocal axes of the conventional cell."], "on_the_method": {"known_error": "On compounds with a large volume per atom in our tests, it missed measured formation enthalpies by 0.06 eV per atom and volumes by 1.7% on average. Its competing phases and elements may have used any of our builds. Put on one zero, their energies agreed within 0.13 meV per atom in nine of ten, but about one magnetic run in fifty ended in another state."}}, "run_times": {"relaxation_and_ground_state": ["The learned potential PET-MAD, first guess at the structure, which DFT may not use (12 atoms): 8 s on 4 vCPUs (AMD EPYC).", "r²SCAN+rVV10 single point (12 atoms, 32 k-points, spin-polarised): 18 s on 4 vCPUs (Intel Xeon).", "r²SCAN+rVV10 single point, 2 runs (12 atoms): 8 s (144 k-points) and 10 s (120 k-points) on 16 vCPUs (AMD EPYC).", "r²SCAN+rVV10 relaxation (12 atoms, 60 k-points, 7 steps): 40 s on 16 vCPUs (Intel Xeon).", "r²SCAN+rVV10 single point with band energies, 2 runs (12 atoms, 72 k-points): 8 s (bands at 30 k-points) and 12 s (bands at 142 k-points) on 16 vCPUs (AMD EPYC).", "Together these used 23 vCPU-minutes."]}}